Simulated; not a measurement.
{"formula": "MoPt", "space_group": "Pmma", "property": "surface energy and work function", "of": {"face": "(1 0 1)", "termination": "Mo, with Pt at 1.08 Å beneath it as cut"}, "method": {"name": "r²SCAN on a slab", "program": "dft", "known_error": "In our r²SCAN tests, work functions were 0.2 eV too low on average and up to 0.7 (37 faces of 16 crystals), and five elements' mean surface energies within 21% of measurement; compounds' are untested."}, "notes": ["The surface stress is rough: in our test on one face of a metal, it went from 0.8 to 1.9 N/m with the mesh and the thickness.", "The cut breaks 43.9 Mo–Pt (2.76 to 2.83 Å), 5.5 Mo–Mo (2.76 Å) and 5.5 Pt–Pt (2.76 Å) bonds per nm², for the two new faces together.", "The slab is bare and stoichiometric. A learned potential (PET-OMat) chose its cut and starting positions, from which r²SCAN relaxed it. A reconstruction may have been missed, and no other thickness was tried.", "The values leave out spin–orbit coupling."], "values": {"surface_energy_J_per_m2": 2.9, "work_function_eV": 4.38, "tensile_surface_stress_averaged_over_directions_N_per_m": 1.7, "outer_atoms_move_out_from_slab_middle_A": {"Mo": -0.22}}, "structure": {"cell": {"a": 4.476, "b": 2.729, "c": 4.952}, "sites": [["Mo", "2e", 0.25, 0, 0.1623], ["Pt", "2f", 0.25, 0.5, 0.6632]], "relaxed_in": "r²SCAN", "starting_structure": "a calculated one from the Materials Project", "slab": {"atoms": 20, "thickness_A": 16.6, "surface_cell": {"a": 2.73, "b": 6.68, "gamma": 90.0}}}, "ground_state": {"method": "r²SCAN", "program": "dft", "energy_above_hull_meV_per_atom": 0, "magnetic_order": "none"}, "run_times": {"this_property": ["The learned potential PET-OMat, first guess at the structure, which DFT may not use (4 atoms): 8 s on 4 vCPUs (AMD EPYC).", "The learned potential PET-OMat, screening and relaxations of candidate slabs, 3 runs (at most 112 atoms): from 23 s (1 face) to 88 s (13 faces) on 16 vCPUs (AMD EPYC), summing to 2.2 min.", "r²SCAN relaxation in a fixed cell, 3 runs (cell with vacuum): from 27 s (12 atoms, 126 k-points, 3 steps) to 70 s (16 atoms, 112 k-points, 5 steps) on 16 vCPUs (AMD EPYC), summing to 2.8 min.", "r²SCAN single point, 3 runs (cell with vacuum): from 16 s (12 atoms, 260 k-points) to 33 s (20 atoms, 180 k-points) on 16 vCPUs (AMD EPYC), summing to 70 s.", "r²SCAN single point, 3 runs (4 atoms): from 10 s (3,300 k-points) to 19 s (3,600 k-points) on 4 vCPUs (AMD EPYC), summing to 40 s.", "Together these used 1.7 vCPU-hours.", "These runs were for 3 cuts of its faces together."]}}